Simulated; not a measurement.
{"material": "amorphous Nb₅₈Ti₃₂Zr₁₀ oxide", "family": "optical oxide films and glasses", "design": {"base": "Nb", "second": "Zr", "second_percent": 10, "third": "Ti", "third_percent": 32, "fourth": null, "fourth_percent": 0}, "nominal_atomic_percent": {"Nb": 17.63, "O": 69.6, "Ti": 9.73, "Zr": 3.04}, "method": "One cell of this glass, which learned potentials quenched from the melt and DFT then relaxed. One cell's values scatter about the glass's. Springs kept the hot anions from pairing. So fast a quench leaves more disorder than a real glass has, and the composition may really crystallise or unmix. VASP then calculated the cells in r²SCAN+rVV10 at one k-point, without spin. A cell counts as relaxed if no force is over 0.15 eV/Å. A learned potential proposes how the ions follow a strain or a field, and directions in which it slides are pinned. That can leave one cell's modulus a fifth too high. The moduli are Voigt's averages, an upper bound. Neighbours are counted within 1.32 times the cation's usual distance to its three nearest anions, and their means are over the cations. The mean bond length averages each kind of bond's median. The formation energy is from the elements' crystals and molecules, whose runs had their own cutoff and k-meshes, with no correction. The electrons' responses are plain r²SCAN's. The spectrum is of independent electrons on a finer mesh, with the empty bands raised by HSE06's shift. Tauc's line is fitted where α is 30,000 to 200,000 per cm, and no gap is given where it ends well below the cells' lowest transitions. The index is at 633 nm, from ε∞ in a finite field, with that spectrum's dispersion.", "check_against_measurements": {"summary": "Against measurements on dense films and bulk glasses of oxides and oxynitrides, this method's mean error, and its root-mean-square error in a change, were: density 1% low and 5% (45 cases); Young's modulus 18% low and 21% (29 cases); index 1% high and 3% (34 cases); dielectric constant κ 3% low and 37% (76 cases); Tauc gap 13% low and 23% (31 cases, and 1 with no value). Over amorphous materials of all sorts, they were 1% high and 2% for 50 bond lengths, and 1% high and 13% for 53 coordination numbers. No formation energy or thermal conductivity was compared.", "properties": {"density": {"bar": "met", "least_change_taken_as_resolved": "12%"}, "Young's modulus": {"bar": "missed, with an error in a change of 21% (23% among films), against a bar of 11% and 64% for predicting no change", "least_change_taken_as_resolved": "26%"}, "refractive index": {"bar": "missed, with an error in a change of 4.1% among films, against a bar of 3.5% and 19% for predicting no change", "least_change_taken_as_resolved": "7%"}, "dielectric constant κ": {"bar": "missed, with an error in a change of 37% (45% among films), against a bar of 15% and 90% for predicting no change", "least_change_taken_as_resolved": "57%"}, "Tauc gap": {"bar": "missed, with an error in a change of 23%, against a bar of 9% and 39% for predicting no change", "least_change_taken_as_resolved": "26%"}, "mean bond length": {"bar": "missed, with an error in a change of 2.7% among films, against a bar of 2% and 22% for predicting no change", "least_change_taken_as_resolved": "4%"}, "mean coordination number": {"bar": "missed, with an error in a change of 13% (15% among films), against a bar of 10% and 69% for predicting no change", "least_change_taken_as_resolved": "17%"}}}, "atoms_in_the_cell": {"Nb": 18, "O": 71, "Ti": 10, "Zr": 3}, "density_g_per_cm3": 4.214, "youngs_modulus_gpa": 92.588, "mean_coordination": 5.677, "mean_bond_length_angstrom": 1.975, "formation_energy_ev_per_atom": -3.037, "static_dielectric_constant": 22.858, "refractive_index": 2.219, "tauc_gap_ev": 4.077, "bulk_modulus_gpa": 76.263, "shear_modulus_gpa": 35.675, "electronic_dielectric_constant": 4.66, "hse06_gap_between_levels_at_gamma_ev": 4.194, "failures": [], "structure_from_the_learned_potential": {"cubic_cell_side_angstrom": 11.247, "positions_angstrom": {"Nb": [[8.269, 2.243, 0.422], [1.588, 11.228, 2.024], [5.34, 2.653, 4.982], [4.706, 6.578, 9.127], [4.309, 0.745, 7.411], [1.652, 1.186, 9.835], [5.382, 4.445, 0.217], [9.637, 4.694, 8.906], [3.852, 8.084, 5.825], [1.583, 10.127, 5.495], [1.216, 6.806, 7.506], [10.248, 4.608, 5.386], [0.931, 5.763, 2.404], [6.44, 10.515, 4.5], [3.592, 8.044, 1.019], [6.104, 3.402, 8.137], [3.492, 3.065, 2.378], [7.204, 8.039, 1.903]], "O": [[7.405, 9.114, 3.403], [8.895, 7.743, 0.955], [6.799, 8.858, 0.141], [7.953, 1.824, 9.825], [4.547, 4.683, 1.922], [1.513, 3.247, 10.451], [4.578, 2.844, 6.853], [1.799, 3.618, 1.934], [2.676, 8.956, 4.491], [7.812, 4.112, 8.259], [6.903, 1.338, 1.355], [2.377, 0.443, 0.013], [5.958, 6.098, 10.726], [11.123, 4.918, 3.647], [9.582, 11.122, 9.016], [3.175, 1.074, 2.435], [0.582, 1.457, 1.766], [3.013, 1.561, 8.522], [5.083, 10.937, 0.077], [2.894, 6.108, 6.205], [9.866, 3.641, 10.325], [2.448, 5.862, 3.535], [0.202, 10.095, 0.952], [9.987, 2.796, 4.802], [5.51, 4.669, 5.034], [9.977, 9.141, 10.374], [0.15, 7.429, 2.337], [8.857, 1.27, 7.032], [2.54, 6.482, 1.02], [9.702, 2.853, 1.449], [8.87, 8.717, 8.03], [9.0, 0.324, 0.54], [10.191, 3.987, 7.173], [8.619, 5.352, 5.128], [7.136, 7.525, 6.074], [4.464, 2.491, 0.771], [1.021, 10.881, 3.822], [2.047, 8.498, 6.738], [5.138, 9.382, 5.448], [5.441, 10.868, 2.986], [4.593, 10.536, 8.482], [3.438, 3.43, 4.356], [4.188, 8.313, 10.484], [8.94, 6.292, 9.564], [2.695, 9.489, 1.644], [5.495, 3.287, 9.805], [0.107, 8.059, 8.248], [2.627, 6.593, 8.869], [0.209, 6.013, 6.124], [7.121, 2.852, 5.636], [5.364, 2.26, 3.187], [0.351, 5.415, 8.826], [7.136, 3.821, 0.562], [0.637, 7.345, 10.892], [4.734, 6.901, 4.573], [4.471, 7.794, 7.573], [11.101, 1.479, 10.641], [0.805, 10.863, 9.108], [5.189, 7.925, 1.93], [7.243, 10.373, 6.461], [6.162, 1.376, 7.993], [2.76, 0.033, 6.291], [0.248, 4.992, 0.72], [7.116, 10.281, 9.216], [7.201, 6.392, 2.773], [5.213, 0.768, 5.502], [11.15, 10.16, 6.475], [5.311, 5.249, 8.015], [3.773, 5.116, 10.35], [7.856, 0.518, 4.279], [6.414, 7.932, 8.956]], "Ti": [[3.626, 5.335, 4.785], [5.215, 0.829, 1.543], [10.648, 9.77, 8.181], [10.874, 8.253, 0.673], [7.194, 8.815, 7.338], [7.926, 0.607, 8.491], [10.313, 11.011, 10.852], [0.156, 3.013, 0.657], [8.601, 1.78, 5.381], [5.55, 9.768, 10.072]], "Zr": [[8.247, 8.093, 10.058], [1.71, 5.418, 10.43], [6.807, 6.169, 4.721]]}}, "structure_relaxed_by_dft": {"cubic_cell_side_angstrom": 11.195, "positions_angstrom": {"Nb": [[8.295, 2.28, 0.135], [1.52, 11.171, 2.079], [5.47, 2.741, 4.969], [4.715, 6.488, 9.139], [4.274, 0.708, 7.361], [1.811, 1.34, 9.936], [5.331, 4.449, 0.368], [9.526, 4.792, 8.859], [3.816, 7.987, 5.775], [1.526, 10.074, 5.536], [1.238, 6.62, 7.414], [10.193, 4.533, 5.285], [0.882, 5.844, 2.375], [6.398, 10.48, 4.585], [3.507, 8.026, 1.045], [6.214, 3.215, 8.354], [3.413, 2.962, 2.489], [7.109, 8.001, 1.924]], "O": [[7.191, 8.644, 3.699], [8.855, 7.96, 0.938], [6.643, 8.825, 0.197], [7.693, 1.972, 9.478], [4.492, 4.643, 2.088], [1.588, 3.331, 10.515], [4.808, 2.837, 6.835], [1.745, 3.636, 2.062], [2.966, 9.174, 4.553], [7.722, 4.298, 8.234], [6.952, 1.29, 1.206], [2.405, 0.569, 0.238], [5.935, 6.074, 10.797], [10.925, 4.999, 3.508], [9.581, 11.071, 8.718], [3.047, 1.052, 2.677], [0.491, 1.461, 1.944], [3.186, 1.617, 8.571], [4.957, 10.929, 0.11], [3.067, 6.072, 6.153], [9.591, 3.588, 10.18], [2.352, 5.925, 3.604], [0.16, 10.145, 0.821], [10.169, 2.713, 4.742], [5.651, 4.713, 4.863], [10.01, 9.112, 10.089], [0.141, 7.535, 2.26], [8.785, 1.329, 6.871], [2.51, 6.427, 1.071], [9.628, 2.884, 1.352], [8.596, 8.608, 7.925], [8.981, 0.45, 0.101], [9.973, 4.093, 7.095], [8.604, 5.399, 4.962], [7.04, 7.333, 6.252], [4.392, 2.459, 0.887], [0.91, 10.662, 3.842], [1.988, 8.341, 6.584], [5.343, 9.239, 5.696], [5.595, 10.732, 2.956], [4.612, 10.405, 8.381], [3.496, 3.442, 4.427], [4.091, 8.312, 10.466], [8.932, 6.385, 9.622], [2.595, 9.447, 1.715], [5.334, 3.248, 9.897], [11.19, 7.806, 8.02], [2.654, 6.51, 8.763], [0.409, 5.737, 5.983], [7.313, 2.763, 5.211], [5.353, 2.168, 3.201], [0.363, 5.323, 8.769], [7.054, 3.745, 0.582], [0.721, 7.399, 10.799], [4.754, 6.943, 4.45], [4.568, 7.828, 7.536], [11.152, 1.613, 10.687], [0.915, 11.065, 9.246], [5.086, 7.905, 1.959], [7.217, 10.382, 6.702], [6.109, 1.237, 7.943], [2.642, 0.113, 6.338], [0.218, 5.01, 0.72], [7.111, 10.206, 9.357], [7.143, 6.267, 2.491], [5.251, 0.721, 5.444], [11.046, 9.965, 6.43], [5.308, 5.157, 8.113], [3.757, 5.139, 10.409], [8.04, 0.156, 4.297], [6.315, 7.842, 9.027]], "Ti": [[3.705, 5.344, 4.625], [5.329, 0.868, 1.578], [10.192, 9.37, 8.003], [10.839, 8.324, 0.582], [6.546, 8.68, 7.273], [7.814, 0.371, 8.2], [10.435, 11.056, 10.458], [0.185, 3.019, 0.823], [8.753, 1.629, 5.18], [5.447, 9.751, 10.113]], "Zr": [[8.136, 8.18, 10.045], [1.703, 5.433, 10.406], [6.874, 6.316, 4.56]]}}, "run_times": ["melt and quench on the learned potential PET-MAD-S 1.6 (with VASP's single points, to correct its pressure), 6 runs (102 atoms): 7,778 to 8,838 s each on 4 vCPUs (AMD EPYC).", "r²SCAN+rVV10 relaxation in VASP, 6 runs (102 atoms): 632 to 2,081 s each on 16 vCPUs (AMD EPYC).", "r²SCAN response to a field in VASP, 4 runs (102 atoms): 1,855 to 3,014 s each on 16 vCPUs (AMD EPYC, Intel Xeon).", "r²SCAN+rVV10 force constants in VASP, 4 runs (102 atoms): 628 to 1,128 s each on 16 vCPUs (AMD EPYC, Intel Xeon).", "r²SCAN+rVV10 elastic constants in VASP, 6 runs (102 atoms): 1,216 to 1,937 s each on 16 vCPUs (AMD EPYC, Intel Xeon).", "HSE06 levels in VASP, 4 runs (102 atoms): 325 to 398 s each on 16 vCPUs (AMD EPYC).", "r²SCAN optical spectrum in VASP, 4 runs (102 atoms): 953 to 1,189 s each on 16 vCPUs (AMD EPYC, Intel Xeon).", "r²SCAN response to a field in VASP (again, by damped steps, as the Born charges had missed their sum rule) (102 atoms): 5,232 s on 16 vCPUs (Intel Xeon)."]}